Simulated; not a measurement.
{"formula": "Gd6UO12", "space_group": "R-3", "property": "relaxed structure and formation energy", "method": {"name": "r²SCAN", "program": "dft", "known_error": "On compounds of Pa to Cm in our tests, with or without rVV10, it missed over 50 measured formation enthalpies by 0.07 to 0.08 eV per atom and 147 volumes by 2.2% on average. Its competing phases and elements may have used any of our builds. Put on one zero, their energies agreed within 0.13 meV per atom in nine of ten, but about one magnetic run in fifty ended in another state."}, "notes": ["A learned potential took the relaxation's first steps, and DFT finished it. No distortion of lower symmetry was looked for, except any that an order of spins or orbitals brings, so the crystal may be unstable against one.", "The values with spin–orbit coupling rest on a further run, with no atom moved and the spins started along c. All the others leave it out. With Pa to Cm we haven't tested the coupling's effect on the formation energy against measurement, and it can differ much between functionals and between programs.", "The hull is built from a list of measured and predicted phases of these elements, in the same method. Most of those were relaxed by a learned potential and then loosely by DFT, which in a few left the potential's cell as it was.", "In our tests the cohesive energies of Th to Cm missed by up to 1 eV per atom.", "A label such as O1 counts that element's sites, in the structure's order.", "Our list of phases has no other structure of this formula, so none was compared.", "Uranium has no stable isotope, so this crystal is radioactive.", "The gap in r²SCAN is typically 20 to 30% too narrow, by our tests.", "With spin–orbit coupling a gap in r²SCAN is usually too narrow, so it needn't be nearer the real one than the gap without.", "r²SCAN can choose the wrong magnetic order, or give one to a crystal that really has none."], "values": {"formation_energy_eV_per_atom": -3.73, "energy_above_hull_meV_per_atom": 0, "cohesive_energy_eV_per_atom": 7.08, "band_gap_eV": 1.96, "gap_is_direct": false, "least_direct_gap_eV": 1.99, "density_g_per_cm3": 8.17, "volume_Å3_per_atom": 14.69, "magnetic_order": "antiferromagnetic", "kind_of_order_is_decided_in_this_method": true, "net_moment_μB_per_formula_unit": 0.0, "formation_energy_with_spin_orbit_eV_per_atom": -3.744, "band_gap_with_spin_orbit_eV": 1.83, "dimensions_of_bonding": 3, "is_polar": false, "nearest_neighbours_Å": {"U–O": 2.09, "Gd–O": 2.25}, "neighbours": {"Gd": "7 O (6 at 2.25 to 2.41 and 1 at 2.74 Å)", "U": "6 O at 2.09 Å [UO₆ octahedron, angles 83 to 97°]", "O1": "4 Gd (1 at 2.25, 2 at 2.30 and 1 at 2.34 Å)", "O2": "1 U at 2.09 Å and 3 Gd (2 at 2.41 and 1 at 2.74 Å)"}, "shortest_distances_of_other_pairs_Å": {"Gd–Gd": 3.6, "Gd–U": 3.72}, "lowest_mixture_of_other_formulas": [{"formula": "Gd2O3", "space_group": "Ia-3", "share_of_atoms": 0.526, "formation_energy_eV_per_atom": -3.722, "structure_is_from": "the Materials Project"}, {"formula": "Gd2UO6", "space_group": "Immm", "share_of_atoms": 0.474, "formation_energy_eV_per_atom": -3.671, "structure_is_by_analogy": true}], "energy_above_that_mixture_meV_per_atom": -32}, "structure": {"cell": {"a": 10.075, "c": 9.522}, "sites": [["Gd", "18f", 0.0399, 0.2524, 0.6427], ["U", "3a", 0, 0, 0], ["O", "18f", 0.0321, 0.2217, 0.3991], ["O", "18f", 0.0378, 0.1947, 0.8889]], "relaxed_in": "r²SCAN", "before_relaxation": {"source": "a guess, made by putting other elements into another crystal's structure, and relaxing or resizing it with learned potentials", "space_group": "R-3", "cell": {"a": 10.073, "c": 9.504}, "sites": [["Gd", "18f", 0.0398, 0.2521, 0.643], ["U", "3a", 0, 0, 0], ["O", "18f", 0.032, 0.2212, 0.3987], ["O", "18f", 0.0373, 0.1945, 0.8884]]}}, "notes_on_the_results": {"notes": ["Through its 7 O, Gd shares edges with 8 Gd and 1 U, and corners with 2 Gd and 1 U. Through its 6 O, U shares edges with 6 Gd, and corners with 6 Gd.", "The formation energy is relative to ferromagnetic hcp Gd, α-U and O₂ molecules.", "The relaxed crystal is itself among the listed phases, one built by analogy with a form of Y₆UO₁₂.", "The band gap is indirect, from a point near k = (0.52, 0.25, 0.1) to the zone-boundary point k = (0, 1, 0.5). The least direct gap lies at a point near k = (0.52, 0.25, 0.1). Here k is in the reciprocal axes of the conventional cell."]}, "run_times": {"relaxation_and_ground_state": ["The learned potential PET-OMat, first guess at the structure, which DFT may not use (19 atoms): 11 s on 4 vCPUs (AMD EPYC).", "r²SCAN single point, 11 runs (19 atoms, spin-polarised): from 14 s to 46 s (both of those: 3×3×3 k-mesh, light settings) on 4 vCPUs, summing to 4.6 min.", "r²SCAN single point, 9 runs (spin-polarised): from 8 s (38 atoms, 16 k-points, light settings) to 38 s (19 atoms, 160 k-points) on 16 vCPUs (AMD EPYC), summing to 3.0 min.", "r²SCAN relaxation (19 atoms, 54 k-points, spin-polarised, 8 steps): 70 s on 16 vCPUs (AMD EPYC).", "r²SCAN single point with band energies, 2 runs (19 atoms, 160 k-points, spin-polarised): 23 s (bands at 26 k-points) and 26 s (bands at 47 k-points) on 16 vCPUs (AMD EPYC).", "r²SCAN single point with band energies (19 atoms, 3×3×3 k-mesh, bands at 11 k-points, spin-polarised): 35 s on 4 vCPUs (Intel Xeon).", "r²SCAN+SOC single point with band energies, 2 runs (19 atoms, 3×3×3 k-mesh): 22 s (bands at 11 k-points) and 24 s (with a search for the band edges over many further k-points) on 16 vCPUs (AMD EPYC).", "Together these used 1.9 vCPU-hours."]}}